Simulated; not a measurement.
{"formula": "C9H14ClNO4S2", "space_group": "P-1", "property": "spin–orbit splittings at the band edges", "method": {"name": "r²SCAN with spin–orbit coupling", "program": "dft", "known_error": "In our tests on 11 semiconductors with no atom heavier than tellurium, r²SCAN's split-off energies were typically 5% under the measured ones (in Carrier and Wei, arXiv:cond-mat/0403409), while its gaps are usually too narrow, and its spin splittings have had only one test against measurement (Sakano et al., arXiv:1205.3005)."}, "notes": ["The bands, and so the gap, were made self-consistent with spin–orbit coupling, with no atom moved.", "The crystal has an inversion, which with time reversal keeps every level twofold, so no band's spins are split.", "Coordinates of k are in the reciprocal axes of the conventional cell.", "The remaining notes are on the crystal's structure and ground state.", "In a crystal of molecules, the gap in r²SCAN+rVV10 was typically 35 to 45% narrower than by G₀W₀ in our tests."], "structure": {"cell": {"a": 5.873, "b": 9.291, "c": 11.677, "alpha": 70.92, "beta": 90.66, "gamma": 80.34}, "sites": [["C", "2i", 0.0041, 0.2485, 0.3645], ["C", "2i", 0.0478, 0.3732, 0.4117], ["C", "2i", 0.0823, 0.9888, 0.7223], ["C", "2i", 0.1059, 0.0843, 0.2413], ["C", "2i", 0.1481, 0.2008, 0.2841], ["C", "2i", 0.162, 0.6231, 0.0405], ["C", "2i", 0.1836, 0.8268, 0.6007], ["C", "2i", 0.2274, 0.9438, 0.6425], ["C", "2i", 0.4504, 0.448, 0.8132], ["H", "2i", 0.107, 0.538, 0.6017], ["H", "2i", 0.0639, 0.608, 0.1208], ["H", "2i", 0.0932, 0.3261, 0.5096], ["H", "2i", 0.0559, 0.7022, 0.9607], ["H", "2i", 0.176, 0.0122, 0.0926], ["H", "2i", 0.1872, 0.4286, 0.3673], ["H", "2i", 0.2305, 0.5128, 0.0283], ["H", "2i", 0.2951, 0.2568, 0.2539], ["H", "2i", 0.28, 0.4226, 0.7995], ["H", "2i", 0.3477, 0.1314, 0.1112], ["H", "2i", 0.3904, 0.9438, 0.2038], ["H", "2i", 0.3725, 1.0012, 0.6124], ["H", "2i", 0.4543, 0.5499, 0.2667], ["H", "2i", 0.4392, 0.5551, 0.8341], ["O", "2i", 0.0594, 0.7389, 0.2631], ["O", "2i", 0.1729, 0.0639, 0.9091], ["O", "2i", 0.354, 0.181, 0.7226], ["O", "2i", 0.4562, 0.2858, 0.0472], ["N", "2i", 0.262, 0.0392, 0.158], ["S", "2i", 0.1412, 0.1374, 0.777], ["S", "2i", 0.4005, 0.7115, 0.0616], ["Cl", "2i", 0.3694, 0.7746, 0.5011]], "relaxed_in": "r²SCAN+rVV10", "starting_structure": "a measured one from the Crystallography Open Database"}, "values": {"r²SCAN_gap_without_the_coupling_eV": 3.81, "r²SCAN_gap_with_the_coupling_eV": 3.81, "valence_top_at": "zone-boundary point k = (0, 0.5, 0.5)", "conduction_bottom_at": "zone-boundary point k = (0.5, 0, −0.5)", "valence_spin_splitting_meV": 0, "valence_spin_splitting_coefficient_α_eV_Å": 0, "conduction_spin_splitting_meV": 0, "conduction_spin_splitting_coefficient_α_eV_Å": 0}, "ground_state": {"method": "r²SCAN+rVV10", "program": "dft", "energy_above_hull_meV_per_atom": 210, "magnetic_order": "none"}, "notes_on_the_results": {"notes": ["Without the coupling, neither edge is a threefold level that lies clear of the other bands, so no split-off energy is given.", "The remaining notes are on the crystal's structure and ground state.", "Its volume ends 6% smaller than in the measured structure from which it began. The calculation leaves out thermal and zero-point expansion."]}, "run_times": {"this_property": ["r²SCAN single point, 2 runs (62 atoms): 7 s (24 k-points) and 27 s (72 k-points) on 16 vCPUs.", "r²SCAN single point with band energies, 2 runs (62 atoms, 24 k-points): 40 s (bands at 81 k-points) and 42 s (bands at 46 k-points) on 16 vCPUs (Intel Xeon).", "r²SCAN+SOC single point with band energies (62 atoms, 24 k-points, with a search for the band edges over many further k-points): 41 s on 16 vCPUs (Intel Xeon).", "Together these used 42 vCPU-minutes."]}}